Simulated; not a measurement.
{"formula": "Sr2TiMoO6", "space_group": "C2/m", "property": "refractive index and optical absorption", "method": {"name": "r²SCAN+U by independent particles, moved to HSE06's gap, without excitons, local fields, phonons or spin–orbit coupling", "program": "dft", "known_error": "We have no test on magnets, and in our tests on 54 other crystals with direct gaps over 1.2 eV, it missed the refractive index measured below the gap by 3% on average."}, "notes": ["In a magnet one shift for all transitions is crude, and those within an ion's own shell, which colour many such crystals, are missing.", "The onsets share the error of HSE06's gap. In our one test on a magnet of a 4d or 5d metal HSE06's gap was about 2 eV wider than the measured one, and in 44 magnetic insulators of 3d metals it missed by 0.7 eV on average.", "The remaining notes are on the crystal's structure and ground state.", "The gap in r²SCAN+U may be too narrow, but a U on Mo or W can also open a gap in a crystal that is really a metal.", "r²SCAN+U can choose the wrong magnetic order, or give one to a crystal that really has none.", "With a U, an order of the d orbitals can distort a crystal far more than it really does."], "caution": "Some of these results are doubtful; see the notes after them.", "values": {"refractive_index_at_long_wavelengths": 2.46, "electronic_permittivity": 6.03, "refractive_index_at_589_nm": 2.71, "refractive_index_at_589_nm_by_polarisation": {"at 8° from c": 2.59, "along b": 2.66, "nearly perpendicular to the bc plane": 2.86}, "birefringence_at_long_wavelengths": 0.046, "birefringence_at_589_nm": 0.276, "abbe_number": null, "onset_of_direct_absorption_at_1_per_μm_eV": 1.05, "onset_above_band_gap_eV": 0.52, "onset_of_direct_absorption_at_10_per_μm_eV": 2.53, "direct_absorption_at_589_nm_per_μm": 1.3, "efficiency_of_an_ideal_solar_cell_0.5_μm_thick_by_direct_absorption_percent": 9.1}, "structure": {"cell": {"a": 9.714, "b": 5.561, "c": 5.593, "beta": 124.76}, "sites": [["Sr", "4i", 0.2507, 0, 0.7517], ["Ti", "2a", 0, 0, 0], ["Mo", "2d", 0, 0.5, 0.5], ["O", "4i", 0.2417, 0, 0.2867], ["O", "8j", 0.0241, 0.2483, 0.776]], "relaxed_in": "r²SCAN+U (U = 1.4 eV on Ti and 2.7 eV on Mo)", "starting_structure": "a calculated one from the Open Quantum Materials Database"}, "ground_state": {"method": "r²SCAN+U", "program": "dft", "energy_above_hull_meV_per_atom": 7, "magnetic_order": "antiferromagnetic"}, "notes_on_the_results": {"notes": ["Every transition is moved up by 0.15 eV, which makes the least direct gap 0.79 eV, as in HSE06. The band gap in HSE06 is 0.53 eV, and without phonons nothing is absorbed between the two.", "The transition across r²SCAN+U's least direct gap is forbidden or nearly so: its Kane energy 2|p|²/m is under 0.01 eV. The first transition at that point whose mean Kane energy is 1 eV or more lies 1.72 eV higher.", "The polarisations' onsets lie close together: their spread, from where one reaches 1 per μm to where all do, is 0.07 eV.", "Up to 8 eV, the mean ε₂, smoothed by 0.1 eV, has peaks of 0.79 at 1.2 eV, 10 at 2.7 eV and 6.2 at 5.1 eV.", "Light of 589 nm lies above the direct gap, so the index there is the real part of a complex one, which we haven't tested and which can change fast with the wavelength. The mean index rises by 1.4245 from 656 to 486 nm, for an Abbe number of 1.2, which doesn't count, since the crystal absorbs at or near those wavelengths.", "Sunlight (AM1.5G) offers 65.7 mA/cm² above the band gap of 0.53 eV, of which a film 500 nm thick on a mirror, with no reflection at its front, absorbs 38.3 by direct transitions. With only the radiative loss of a perfect absorber with that gap, a film's efficiency would be 9.1%.", "Where absorption is strong near so narrow a direct gap, a small error in that gap changes the index greatly, even at long wavelengths. So the index, the permittivity and any birefringence may be far off.", "HSE06 can hold up moments and open a false gap in a compound of a 4d or 5d metal that is really a metal, as many ruthenates and molybdates are.", "The remaining notes are on the crystal's structure and ground state.", "The crystal's relaxation began in space group Fm-3m with 10 atoms in the primitive cell, and didn't keep that symmetry."]}, "run_times": {"this_property": ["HSE06 single point with band energies, 2 runs (20 atoms, 36 k-points, bands at 8 k-points, spin-polarised): 52 to 55 s each on 16 vCPUs (AMD EPYC).", "PBEsol+U single point, 2 runs (20 atoms, 12 k-points, spin-polarised): 7 to 8 s each on 4 vCPUs (AMD EPYC).", "PBEsol+U search for the lowest filling of the orbitals (20 atoms, 12 k-points, spin-polarised, light settings): 37 s on 4 vCPUs (AMD EPYC).", "r²SCAN+U single point with independent-particle optics (20 atoms, 150 k-points, 75-point k-mesh for the optics, 178 bands, k·p interpolation between the k-points, spin-polarised): 58 s on 16 vCPUs (AMD EPYC).", "r²SCAN+U single point with independent-particle optics (20 atoms, 150 k-points, 1 k-point for the optics, 66 empty bands, spin-polarised): 61 s on 16 vCPUs (AMD EPYC).", "Together these used 64 vCPU-minutes."]}}